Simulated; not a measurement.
{"fragment": "SiHCl3", "formula": "SiHCl3", "covered_by": "CO*, 12 in the cell, or 9.6 a nm²", "face": "tetragonal WSi₂(112)", "about": "Part of a network of reactions for the thermal atomic layer deposition of WSi2 on itself. The slab was cut from the crystal at rev-vdW-DF2's lattice (a = 3.226, c = 7.858 Å), and is 8.4 Å thick, with its lowest 57% of atoms held and Si outermost. In rev-vdW-DF2 it had the lowest surface energy of 19 endings of 9 low-index faces that aren't polar, each in its smallest cell, at chemical potentials midway between those of the film's equilibria with its two neighbouring solids. In rev-vdW-DF2's tests of this slab with Cl, CO and an adatom, a finer k-mesh than the energies' moved an energy of adsorption by up to 0.005 eV (0.3%), a wider cell (where the site was the same) by 0.04 eV (2.4%), and more held layers by 0.09 eV (5.5%), where the percentages are of those energies' mean size. Its outer atoms shift off their symmetric places, in patterns that lie within 0.02 eV a cell of one another. The film is taken to be this form of the crystal, though it may grow in another, or be amorphous.", "method": "Plane-wave PAW DFT in our DFT code. rev-vdW-DF2 made the structures and vibrations, from starts that learned potentials proposed, and r²SCAN+rVV10, optB88-vdW and RPBE are single points on those structures. optB88-vdW is close kin to rev-vdW-DF2, so their agreement shows little. RPBE has no dispersion, so it binds large fragments too weakly, to the slab and to each other. A star marks what is adsorbed. Energies are electronic, with no zero-point energy unless they say so. PET-MAD ran with D3 dispersion. The slab is W24Si60, with its lowest 48 atoms held, in a cell of 1.24 nm² by 30 Å, with a dipole correction. Its k-mesh is 2×2 shifted for structures and 3×3 for energies, which are extrapolated from a Gaussian smearing of 0.2 eV. Each energy had a search for lower electronic states. rev-vdW-DF2's also tested for a magnet, and the other methods have spin only where it found one. In a bond or a structure the slab's atoms are marked (s) and the layer's (l), and z is from the slab's highest atom under the layer alone. Atoms count as bonded within 1.22 times the sum of their covalent radii plus 0.1 Å, and hollows of different stacking aren't told apart. Wavenumbers are with the slab held still, so by the reduced mass the stretch of a bond to one of its atoms is too low, by up to about half where that atom is much the lighter. The layer is held still too, so the stretch of a heavy atom's bond to one of its light atoms can be several times too low. The layer's copies are spectators, and whatever the equation names is added to them. Every structure has that same count, which stay whole on the slab but are arranged anew, and its energy is taken against the layer alone, as its own search arranged it, which needn't be the lowest way. What is added can squeeze the spectators into the rest of a small cell, which can cost more than on a wide face at this coverage. Only a metal atom that is added, bare or in a complex, may bond to spectators, and not if one of its ligands is their like. Any other bond to one counts as another species, and so as another step. Whether such a layer would form, or last at a process's temperature, isn't tested here.", "the_layer_alone_in_rev-vdW-DF2": {"copies_by_their_bonds": {"C to 2 Si": 5, "C to 1 W": 3, "C to 1 Si and 1 W": 3, "C to 1 Si": 1}, "it_rebuilds_the_face": "It moves atoms of the slab by up to about 1.7 Å."}, "known_errors": ["Against 9 binding energies of H, O and small molecules on Ru, Rh and Ir, derived from measurements, the mean absolute error was 0.33 eV (29% of the mean size) in rev-vdW-DF2, 0.49 (43%) in r²SCAN+rVV10, 0.33 (29%) in optB88-vdW and 0.29 (25%) in RPBE. In rev-vdW-DF2, all of them were too strong. RPBE's error is mostly that of NH₃ and two alkanes, which it binds too weakly or not at all. In rev-vdW-DF2, 7 differences between them of over 0.2 eV (0.61 on average) were 25% off, and 100% had the right sign. So rev-vdW-DF2 missed our pass mark (0.2 eV and 25%, with differences under 50% off and 85% right in sign). Trends between faces are barely tested. No measured case had a halogen, a precursor or a large ligand, or was on Mo or a compound.", "That check is of clean faces. Among spectators only two values were checked, water's binding among O on Ru and CO's barrier to burning among O on Rh (with 0.44 of a layer, against the measured 0.5), and the mean absolute error was 0.18 eV (20% of the mean size) in rev-vdW-DF2, 0.33 (37%) in r²SCAN+rVV10, 0.18 (21%) in optB88-vdW and 0.27 (30%) in RPBE. These are too few for a pass.", "A lower arrangement may exist. A fragment that is no step's reactant has seldom had such a start.", "Of 161 random states and tops on covered faces, a search twice as long from another seed found one lower by over 0.1 eV for 29 (18%), by 1.12 eV at most, and only a higher one for 25. It found one for 1 of the 2 that had none.", "In 14 random cases with no spin in the narrower cells, VASP's r²SCAN+rVV10 gave the saddles' heights over their two ends within 0.008 eV of this program's on average (1.0% of their mean size), and 0.04 eV at worst."], "search": "The learned potential PET-MAD relaxed 112 starts, and then 96 changes to the lowest. The starts brought the free molecule down onto the layer or into a hole in it, or took its poses from the clean face, so a lower form may lie behind a barrier. Some were set aside, as one of the slab's atoms left its site (24 starts); two spectators came within bonding distance (22 starts); a spectator broke up (2 starts). Another learned potential relaxed the lowest again. DFT relaxed 6 of the proposed structures.", "reaction": "SiHCl3(g) → SiHCl3*", "its_energy_eV": {"covered": {"rev-vdW-DF2": -0.42, "r²SCAN+rVV10": -0.48, "optB88-vdW": -0.61, "RPBE": 0.41, "range": "1.02 eV, 213% of their mean size (0.19 eV without RPBE)", "signs": "differ, but only by RPBE's"}, "clean": {"rev-vdW-DF2": -0.4, "r²SCAN+rVV10": -0.41, "optB88-vdW": -0.5, "RPBE": 0.22}}, "rise_from_the_clean_face_eV": {"rev-vdW-DF2": -0.02, "r²SCAN+rVV10": -0.07, "optB88-vdW": -0.11, "RPBE": 0.18, "range": "0.29 eV, of values near zero (0.09 eV without RPBE)", "signs": "differ, but only by RPBE's"}, "in_rev-vdW-DF2": {"bonded": "no bond to the slab", "bonded_on_the_clean_face": "no bond to the slab", "bonds_to_the_slab_Å": "none, and the nearest contact is 3.24 Å", "own_bonds_Å": {"Cl1–Si2": 2.06, "Si2–H3": 1.47, "Si2–Cl4": 2.04, "Si2–Cl5": 2.04}, "bader_charge_e": 0.06, "bader_charges_e": {"Cl1": -0.71, "Si2": 2.8, "H3": -0.61, "Cl4": -0.71, "Cl5": -0.71}, "work_function_eV": {"the_layer_alone": 5.78, "with_it": 5.3}, "wavenumbers_cm-1": "32 34 43 49 50 69 162 171 241 465 553 575 764 772 2241", "to_the_nearest_spectators_Å": ["Cl1–O(l) 3.07", "Cl1–O(l) 3.13", "Cl4–O(l) 3.29"], "structure_Å": "Cl1 0.00 0.00 3.15; Si2 -1.65 -0.16 4.38; H3 -1.18 0.06 5.77; Cl4 -2.44 -2.02 4.20; Cl5 -3.03 1.26 3.90; O(l) 2.79 0.25 1.88; O(l) -2.16 0.16 0.89; O(l) -5.09 -1.24 2.40"}, "doubts": ["Some of these results are doubtful; see the notes after them."], "notes_on_the_results": {"doubts": ["SiHCl3*, with the layer, moves an atom of the slab by about 1.54 Å, so it doesn't simply lie on the face as that was cut.", "The layer itself may not last. In rev-vdW-DF2 a structure of it in which one of the slab's atoms left its site lay 1.03 eV lower, and was set aside."]}, "run_times": ["a search for a fragment's layers with the learned potential PET-MAD (140 atoms): 8,206 s on 16 vCPUs (AMD EPYC).", "anneals by molecular dynamics, and relaxations with a learned potential, and not DFT (108 atoms): 87 s on one shared H100.", "relaxations with a learned potential, and not DFT, 2 runs (108 to 113 atoms): 1 to 2 s each on one shared H100.", "rev-vdW-DF2 relaxation of a slab in our DFT code, 11 runs (108 to 113 atoms): 173 to 767 s each on 16 vCPUs (AMD EPYC, Intel Xeon).", "rev-vdW-DF2 single point on a slab in our DFT code, with a search for lower electronic states, 6 runs (108 to 113 atoms): 22 to 567 s each on 16 vCPUs (AMD EPYC, Intel Xeon).", "a search for a fragment's poses with the learned potential PET-MAD (89 atoms): 519 s on 16 vCPUs (AMD EPYC).", "a search for a fragment's poses among spectators with the learned potential PET-MAD (113 atoms): 1,638 s on 16 vCPUs (Intel Xeon).", "r²SCAN+rVV10 single point on a slab in our DFT code, with a search for lower electronic states, 3 runs (108 to 113 atoms): 252 to 421 s each on 16 vCPUs (Intel Xeon).", "optB88-vdW single point on a slab in our DFT code, with a search for lower electronic states, 3 runs (108 to 113 atoms): 41 to 106 s each on 16 vCPUs (AMD EPYC, Intel Xeon).", "RPBE single point on a slab in our DFT code, with a search for lower electronic states, 3 runs (108 to 113 atoms): 40 to 82 s each on 16 vCPUs (AMD EPYC, Intel Xeon).", "rev-vdW-DF2 force constants of an adsorbate by finite differences in our DFT code (113 atoms): 608 s on 16 vCPUs (AMD EPYC)."]}